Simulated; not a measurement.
{"formula": "SnSe", "space_group": "P2_1/m", "property": "relaxed structure and formation energy", "method": {"name": "r²SCAN+rVV10", "program": "our DFT code", "known_error": "On crystals of molecules or chains in our tests, it missed measured formation enthalpies by 0.07 eV per atom and volumes by 3% on average. Its competing phases and elements may have used any of our builds. Put on one zero, their energies agreed within 0.13 meV per atom in nine of ten, but about one magnetic run in fifty ended in another state."}, "notes": ["The values with spin–orbit coupling rest on a further run, with no atom moved. All the others leave it out. In our tests on six compounds, our DFT code and VASP differed by 0.01 eV per atom on average in the coupling's effect on the formation energy.", "The hull is built from a list of measured and predicted phases of these elements, in the same method. Most of those were relaxed by a learned potential and then loosely by DFT, which in a few left the potential's cell as it was.", "The formation energy is relative to grey Sn and trigonal Se."], "caution": "Some of these results are doubtful; see the notes after them.", "structure": {"cell": {"a": 4.412, "b": 4.167, "c": 6.159, "beta": 108.83}, "sites": [["Sn", "2e", 0.208, 0.25, 0.2369], ["Se", "2e", 0.3439, 0.25, 0.7058]], "relaxed_in": "r²SCAN+rVV10", "before_relaxation": {"source": "a calculated one from the Alexandria database", "space_group": "P2_1/m", "cell": {"a": 4.355, "b": 4.262, "c": 6.238, "beta": 107.57}, "sites": [["Sn", "2e", 0.1889, 0.25, 0.248], ["Se", "2e", 0.344, 0.25, 0.712]]}}, "values": {"formation_energy_eV_per_atom": -0.463, "energy_above_hull_meV_per_atom": 16, "cohesive_energy_eV_per_atom": 3.55, "band_gap_eV": 0.38, "gap_is_direct": false, "least_direct_gap_eV": 0.87, "density_g_per_cm3": 6.13, "volume_Å3_per_atom": 26.79, "magnetic_order": "none", "formation_energy_with_spin_orbit_eV_per_atom": -0.452, "band_gap_with_spin_orbit_eV": 0.36, "least_direct_gap_with_spin_orbit_eV": 0.81, "dimensions_of_bonding": 1, "is_polar": false, "nearest_neighbours_Å": {"Sn–Se": 2.75}, "neighbours": {"Sn": "6 Se (3 at 2.75 to 2.81 and 3 at 3.31 to 3.51 Å) and 2 Sn at 3.57 Å [1 more Se at 4.15 Å]", "Se": "5 Sn (1 at 2.75, 2 at 2.81 and 2 at 3.31 Å)"}, "lowest_mixture_of_other_formulas": [{"formula": "Sn5Se6", "space_group": "C2/m", "share_of_atoms": 0.917, "formation_energy_eV_per_atom": -0.422, "structure_is_from": "Alexandria"}, {"formula": "Sn", "share_of_atoms": 0.083}], "energy_above_that_mixture_meV_per_atom": -75}, "measured": ["Measured on SnSe (Pnma): band gap 0.88 eV (polycrystal, 95% dense, UV-Vis-NIR reflectance).", "Measured on SnSe (orthorhombic distorted rocksalt): band gap 0.9 eV.", "Measured on SnSe (orthorhombic layered (GeS type), Pnma): band gap 0.8 eV (single crystal, 300 K, optical reflectance).", "Measured on SnSe (Pnma): cohesive energy 619 kJ/mol, or 3.21 eV per atom (heats of formation).", "Measured on SnSe (Pnma): cohesive energy 619 kJ/mol (heats of formation).", "Measured on SnSe (orthorhombic, Pnma): density 6.18 g/cm³.", "Measured on SnSe (Pnma): density 6.18 g/cm³ (theoretical (fully dense) density).", "Measured on SnSe (orthorhombic, Pnma): density 6.19 g/cm³.", "Measured on SnSe (Pnma): formation enthalpy -88.6 kJ/mol.", "Measured on SnSe (Pnma): formation enthalpy -21.5 kcal/mol (298 K).", "Measured on SnSe (Pnma): formation enthalpy -94.1 kJ/mol (298 K).", "Measured on SnSe (orthorhombic layered Pmcn, Pnma): smallest direct gap 1.05 eV (300 K, polarised white-light reflection/transmission).", "Measured on SnSe (orthorhombic (GeS-type, Pnma)): smallest direct gap 1.07 eV (single crystal, 20 K, photoreflectance).", "Measured on SnSe (orthorhombic, Pnma): smallest direct gap 1.2 eV (300 K).", "Measured on SnSe (Fm-3m): volume 27.27 Å³/atom (diffraction)."], "notes_on_the_results": {"notes": ["DFT reaches this structure both by itself and after a learned potential has taken the relaxation's first steps. No distortion of lower symmetry was looked for, except any that an order of spins or orbitals brings, so the crystal may be unstable against one.", "With a gap as narrow as this crystal's, r²SCAN+rVV10 can put the wrong valley lowest, as it does in Ge.", "Through its 6 Se, Sn shares edges with 12 Sn, and corners with 6 Sn (Sn–Se–Sn 159 to 165°).", "The strongest bonds, judged by their lengths, form chains, and the shortest contact between those is Sn–Se at 3.31 Å.", "The crystal lies 16 meV per atom above another structure of this formula, one from the Materials Project in space group Pnma. That structure has a formation energy of −0.478 eV per atom and 27.2 Å³ per atom, and is listed with 8 atoms in its primitive cell. On its own mesh of k-points, that structure's gap is 1.0 eV in r²SCAN+rVV10. The Materials Project or the COD lists a sample in that space group.", "No moments survive from a start with parallel spins.", "The band gap is indirect, from a point near k = (0.41, 0, −0.66) to the zone-boundary point k = (0, 0, 0.5). The least direct gap lies at a point near k = (0.42, 0, 0.27). Here k is in the reciprocal axes of the conventional cell.", "In r²SCAN+rVV10, a gap as narrow as this crystal's is often half the real one, or less."]}, "run_times": {"relaxation_and_ground_state": ["The learned potential PET-MAD, first guess at the structure, which DFT may not use (4 atoms): 19 s on 4 vCPUs (AMD EPYC).", "Our DFT code, r²SCAN+rVV10 single point, 3 runs (4 atoms): from 7 s (120 k-points) to 12 s (90 k-points, spin-polarised) on 4 vCPUs (AMD EPYC), summing to 30 s.", "Our DFT code, r²SCAN+rVV10 relaxation, 3 runs (4 atoms): from 14 s (80 k-points, 9 steps) to 29 s (160 k-points, 11 steps) on 4 vCPUs (AMD EPYC), summing to 59 s.", "Our DFT code, r²SCAN+rVV10 relaxation (4 atoms, 392 k-points, 8 steps): 18 s on 16 vCPUs (AMD EPYC).", "Our DFT code, r²SCAN+rVV10 single point with band energies (4 atoms, 216 k-points, bands at 342 k-points): 13 s on 16 vCPUs (AMD EPYC).", "Our DFT code, r²SCAN+rVV10 single point with band energies, 4 runs (4 atoms, 216 k-points): from 7 s (bands at 11 k-points) to 12 s (bands at 22 k-points) on 4 vCPUs (AMD EPYC), summing to 37 s.", "Our DFT code, r²SCAN+rVV10+SOC single point with band energies (4 atoms, 120 k-points, bands at 15 k-points): 5 s on 16 vCPUs (AMD EPYC).", "Together these used 19 vCPU-minutes."]}}